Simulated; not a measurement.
{"formula": "FeCO3", "space_group": "C2/c", "property": "the elastic constants, and the bulk, shear and Young's moduli", "method": {"name": "small strains, starting from the crystal as relaxed in PBE+U (U = 3.5 eV on Fe)", "program": "our DFT code", "run_in": "PBE+U", "as_run": ["Our DFT code strained the relaxed crystal, in PBE+U."], "in_general": "The cell is strained slightly along each independent direction, its atoms are relaxed, and the elastic constants are read from the stresses, in the ground state's own method and magnetic order. The moduli are Hill's means for a dense polycrystal at 0 K. They say how a perfect crystal gives at first, and nothing of when it yields or breaks. Our DFT code, VASP or ABINIT gives the forces and stresses, and our own scripts fit the constants to them. Outside our DFT code they also relax the atoms, and they correct VASP's stress for its cutoff."}, "notes": ["Our DFT code strained the relaxed crystal, in PBE+U."], "caution": "Some of these results are doubtful; see the notes after them.", "values": {"bulk_modulus_in_GPa": null, "shear_modulus_in_GPa": null, "Young's_modulus_in_GPa": null}, "structure": {"cell": {"a": 8.148, "b": 4.801, "c": 5.88, "beta": 117.47}, "sites": [["Fe", "4c", 0.25, 0.25, 0], ["C", "4e", 0, 0.2466, 0.25], ["O", "4e", 0, 0.9767, 0.25], ["O", "8f", 0.1368, 0.3813, 0.2478]], "relaxed_in": "PBE+U (U = 3.5 eV on Fe)", "starting_structure": "a measured one from the Crystallography Open Database"}, "notes_on_the_results": {"notes": ["Stiffness: no reliable result. A strained cell lies 0.2 meV per atom lower than it would if its stress were linear in the strain, so the stresses give no reliable elastic constants. That can happen where a strain lets an open shell's orbitals or spins settle into another state, or where the crystal is near an instability.", "A linear fit to the stresses all the same gives, in GPa, C₁₁ = 221, C₁₂ = 101, C₁₃ = 68.4, C₂₂ = 173, C₂₃ = 65.8, C₃₃ = 125, C₄₄ = 31.2, C₅₅ = 26.5, C₆₆ = 10.2, C₁₅ = −4.5, C₂₅ = −8.5, C₃₅ = −4.3, C₄₆ = 26.0 (atoms relaxed under strains of about 1%, x along a and y in the plane of a and b). By those the crystal would be mechanically unstable. These numbers may be far off, and don't count as results."]}, "run_times": {"this_calculation": ["Our DFT code, PBE+U relaxation in a fixed cell for the elastic constants, 9 runs (10 atoms, 180 k-points, spin-polarised): from 16 s (3 steps) to 3.1 min (8 steps) on 16 vCPUs, summing to 13 min.", "Our DFT code, PBE+U relaxation in a fixed cell for the elastic constants, with its SCF unconverged (10 atoms, 180 k-points, spin-polarised, 1 step): 38 s on 16 vCPUs (AMD EPYC).", "Together these used 3.7 vCPU-hours."]}}